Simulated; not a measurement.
{"formula": "Sc2CoCuC", "space_group": "P4/mmm", "property": "magnetic moments under pressure", "method": {"name": "r²SCAN, from cells of slightly less and more volume with the shape and atoms relaxed, at 0 K", "program": "dft", "known_error": "In our tests of r²SCAN on three strongly magnetic metals, the net moment's fall with pressure was within 12% of the measured one in two of them, but three times too small in YFe₂, and in 29 crystals whose d ln m/d ln V was 1 or more, another meta-GGA found no magnetic order in half, and typically differed by a factor of two in the rest."}, "notes": ["The remaining notes are on the crystal's structure and ground state.", "r²SCAN puts the magnetic metals Cr, Fe and Co too low in energy beside many of their compounds, so one that has been made can seem unstable, most of all where that element is among its competing phases."], "caution": "The crystal's structure or ground state is in some doubt; see the notes after the results.", "values": {"log_moment_slope_with_log_volume": 7.49, "hydrostatic_bulk_modulus_GPa": 126}, "structure": {"cell": {"a": 4.539, "c": 3.552}, "sites": [["Sc", "2e", 0, 0.5, 0.5], ["Co", "1a", 0, 0, 0], ["Cu", "1c", 0.5, 0.5, 0], ["C", "1b", 0, 0, 0.5]], "relaxed_in": "r²SCAN", "starting_structure": "a calculated one from the Open Quantum Materials Database"}, "ground_state": {"method": "r²SCAN", "program": "dft", "energy_above_hull_meV_per_atom": 55, "magnetic_order": "antiferromagnetic"}, "notes_on_the_results": {"notes": ["With 2% less and more volume (steps of 0.02 in ln V), and the shape and atoms relaxed, in the same magnetic order, the pressure changes by +2.61 and −2.41 GPa, which is a bulk modulus of 126 GPa. Each 1% of volume changes a by 0.37% and c by 0.25%.", "The integral of the spin density's size, which is 0.19 μB per atom, changes by −16.30% when squeezed and by +13.66% when stretched, so d ln m/d ln V is 7.49.", "The remaining notes are on the crystal's structure and ground state.", "DFT often gives a metal weak moments that the real one lacks, so this one's may not be real."]}, "run_times": {"this_property": ["r²SCAN relaxation in a fixed cell, 5 runs (10 atoms, 640 k-points, spin-polarised, 1 step): 16 to 23 s each on 16 vCPUs (AMD EPYC), summing to 91 s."]}}